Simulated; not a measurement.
{"formula": "NiSbF", "space_group": "Pmmn", "property": "plasma frequency and Fermi velocity", "method": {"name": "r²SCAN", "program": "The DFT code and BoltzTraP2 26.3.1", "known_error": "In our tests on 28 metals, its plasma frequencies missed the measured ones by 13% in the median and were mostly too high, most of all in the magnets Fe and FeSn, at 1.7 and 2.6 times the measured."}, "notes": ["BoltzTraP2 interpolated the bands from 2563 irreducible k-points. The sums over the Fermi surface are at 300 K, without spin–orbit coupling. The plasma frequency is Drude's, unscreened. All electrons are taken to have one mean free path λ, which isn't calculated. Correlations that make electrons heavier are left out.", "These are the figures of the magnetic order that is given, and can change much with that order.", "The remaining notes are on the crystal's structure and ground state.", "Without a U, r²SCAN can turn an insulating oxide or halide with moments into a metal."], "caution": "The crystal's structure or ground state is in some doubt; see the notes after the results.", "structure": {"origin_choice": 2, "cell": {"a": 3.136, "b": 4.179, "c": 6.724}, "sites": [["Ni", "2a", 0.25, 0.25, 0.2108], ["Sb", "2a", 0.25, 0.25, 0.8141], ["F", "2a", 0.25, 0.25, 0.4994]], "relaxed_in": "r²SCAN", "starting_structure": "a calculated one from the Open Quantum Materials Database"}, "values": {"plasma_frequency_eV": 4.84, "rms_fermi_velocity_1e5_m_per_s": 5.79, "resistivity_times_mean_free_path_1e-16_ohm_m2": 13.2, "lowest_plasma_frequency_eV": 2.97, "highest_plasma_frequency_eV": 5.56, "resistivity_times_mean_free_path_along_best_axis_1e-16_ohm_m2": 10.5, "resistivity_times_mean_free_path_along_worst_axis_1e-16_ohm_m2": 24.2, "spin_polarisation_of_current_percent": 8}, "ground_state": {"method": "r²SCAN", "program": "dft", "energy_above_hull_meV_per_atom": 410, "magnetic_order": "ferromagnetic", "kind_of_order_is_decided_in_this_method": false}, "notes_on_the_results": {"notes": ["The plasma frequency is 5.56 eV along b, 5.52 along a and 2.97 along c, with a root mean square of 4.84.", "The resistivity times λ is 10.5 × 10⁻¹⁶ Ω m² along a, 11.0 along b and 24.2 along c, with a harmonic mean of 13.2.", "The mean plasma frequency is 3.55 eV for the majority spin and 3.28 eV for the minority spin, which add in squares. In these sums the two spins have 0.13 and 0.26 states per eV and atom, with root-mean-square velocities of 7.42 and 4.79 × 10⁵ m/s. With one relaxation time, the current's spin polarisation is 8%, in favour of the majority spin.", "The remaining notes are on the crystal's structure and ground state.", "The crystal's relaxation began in space group Pmn2_1 with 6 atoms in the primitive cell, and ended within 0.03 Å of the higher symmetry of space group Pmmn.", "The magnetic order is undecided, since the lowest states are too close to rank with confidence. DFT often gives a metal weak moments that the real one lacks, so this one's may not be real."]}, "run_times": {"this_property": ["r²SCAN single point with band energies, 9 runs (6 atoms, 990 k-points, spin-polarised): from 12 s (bands at 150 k-points) to 25 s (bands at 855 k-points) on 16 vCPUs (AMD EPYC), summing to 2.6 min.", "BoltzTraP2, band interpolation and Boltzmann transport, 4 runs (6 atoms, 11 bands): from 12 s (150 irreducible k-points) to 59 s (2,563 irreducible k-points) on 4 vCPUs (AMD EPYC), summing to 1.9 min.", "Together these used 49 vCPU-minutes."]}}